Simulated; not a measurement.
{"formula": "KLiNp2Cl8", "space_group": "P-1", "property": "magnetic ground state among collinear orders", "method": {"name": "r²SCAN+U (U = 1 eV on Np)", "program": "dft", "known_error": "Our tests don't give its error for the magnetic order of a compound of Np or Pu, and it can choose the wrong order, or give one to a crystal that really has none."}, "notes": ["The moments are spins alone, and a site's is that within a sphere whose radius is about 0.4 of its atom's shortest bond.", "The values with spin–orbit coupling rest on a further run, with no atom moved and the spins started along c. All the others leave it out. A small change in an actinide's spin doesn't show that the coupling matters little.", "The moments on neptunium are the spins alone, without the orbital moment, which opposes the spin and is usually as large or larger. The real moments on neptunium, and their order, may be quite different, or they may vanish.", "With spin–orbit coupling a gap in r²SCAN+U is usually too narrow, so it needn't be nearer the real one than the gap without."], "caution": "Some of these results are doubtful; see the notes after them.", "values": {"magnetic_order": "ferromagnetic", "kind_of_order_is_decided_in_this_method": false, "net_moment_μB_per_formula_unit": 8.0, "magnetisation_T": 0.26, "site_moments_μB": {"Np": 3.68}, "with_spin_orbit": {"sizes_of_spin_moments_μB": {"Np": 3.56}, "net_spin_moment_μB_per_formula_unit": 7.76}, "without_it_on_the_same_k_points": {"sizes_of_spin_moments_μB": {"Np": 3.68}, "net_spin_moment_μB_per_formula_unit": 8.0}, "list_of_orders": [{"order": "spins opposed in none of the Np–Np pairs at 4.15 Å, none at 4.45 Å, all at 6.42 Å and none at 6.62 Å", "energy_meV_per_magnetic_atom": -0.6}, {"order": "spins opposed in none of the Np–Np pairs at 4.15 Å, none at 4.45 Å, all at 6.42 Å and all at 6.62 Å", "energy_meV_per_magnetic_atom": -0.6}, {"order": "spins opposed in none of the Np–Np pairs at 4.15 Å, all at 4.45 Å, none at 6.42 Å and none at 6.62 Å", "energy_meV_per_magnetic_atom": -0.5}, {"order": "spins opposed in all of the Np–Np pairs at 4.15 Å, none at 4.45 Å, all at 6.42 Å and all at 6.62 Å", "energy_meV_per_magnetic_atom": -0.5}, {"order": "parallel spins", "energy_meV_per_magnetic_atom": 0}]}, "structure": {"cell": {"a": 6.422, "b": 6.623, "c": 8.6, "alpha": 90.55, "beta": 90.98, "gamma": 94.17}, "sites": [["K", "1a", 0, 0, 0], ["Li", "1b", 0, 0, 0.5], ["Np", "2i", 0.4998, 0.4991, 0.2589], ["Cl", "2i", 0.228, 0.1699, 0.2904], ["Cl", "2i", 0.2323, 0.1661, 0.719], ["Cl", "2i", 0.2756, 0.6618, 0.4983], ["Cl", "2i", 0.2851, 0.6415, 0.9985]], "relaxed_in": "r²SCAN+U (U = 1 eV on Np)", "starting_structure": "a calculated one from the Alexandria database"}, "ground_state": {"method": "r²SCAN+U", "program": "dft", "energy_above_hull_meV_per_atom": 92}, "notes_on_the_results": {"notes": ["By their coarse meshes of k-points, the list's energies can be several meV off.", "The lowest orders that were compared lie within 1 meV per magnetic atom of each other, so in this method the crystal would order only below about 10 K, if at all, unless other pairs of spins couple more strongly.", "The magnetic order is undecided, since the lowest states are too close to rank with confidence. One of them has opposed spins and no net moment, and the values are for another.", "This is the lowest state found from 16 collinear starts. The list's distances and energies, per Np, are from rougher runs with fewer k-points, on the structure relaxed from parallel spins. With the full k-points, and relaxed only where that promised a gain, the best other state lies 0.1 meV per Np higher. In the rougher runs, an opposed order at −0.5 meV per Np has a gap in r²SCAN+U that is 0.19 eV wider than parallel spins'. The list leaves out further states, from −0.5 up.", "The electrons with a U may settle in several states, and this is the lowest that a search found in this cell. An order of f orbitals can distort a crystal far more here than it really does."]}}